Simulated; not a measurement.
{"formula": "Lu3ScO6", "space_group": "R-3", "property": "refractive index and optical absorption", "method": {"name": "r²SCAN by independent particles, moved to HSE06's gap, without excitons, local fields, phonons or spin–orbit coupling", "program": "dft", "known_error": "In our tests on 54 crystals with direct gaps over 1.2 eV, it missed the refractive index measured below the gap by 3% on average, while Abbe numbers were about a quarter too high, and absorption near the edge was often only half the measured."}, "notes": ["r²SCAN puts lutetium's filled 4f level too high, so it may form the valence top here or mix into it, where a real crystal's doesn't.", "The remaining notes are on the crystal's structure and ground state.", "The gap in r²SCAN is typically 20 to 30% too narrow, by our tests."], "values": {"refractive_index_at_long_wavelengths": 1.94, "electronic_permittivity": 3.78, "refractive_index_at_589_nm": 1.97, "birefringence_at_long_wavelengths": 0.004, "birefringence_at_589_nm": 0.004, "abbe_number": 47, "onset_of_direct_absorption_at_1_per_μm_eV": 6.01, "onset_above_band_gap_eV": 0.06, "onset_of_direct_absorption_at_10_per_μm_eV": 6.67, "direct_absorption_at_589_nm_per_μm": 0, "efficiency_of_an_ideal_solar_cell_0.5_μm_thick_by_direct_absorption_percent": 0.0}, "structure": {"cell": {"a": 9.266, "c": 10.786}, "sites": [["Lu", "18f", 0.0411, 0.2666, 0.2063], ["Sc", "3a", 0, 0, 0], ["Sc", "3b", 0, 0, 0.5], ["O", "18f", 0.0258, 0.2112, 0.4024], ["O", "18f", 0.0279, 0.1865, 0.8771]], "relaxed_in": "r²SCAN", "starting_structure": "a guess, made by putting other elements into another crystal's structure, and relaxing or resizing it with learned potentials"}, "ground_state": {"method": "r²SCAN", "program": "dft", "energy_above_hull_meV_per_atom": 0, "magnetic_order": "none"}, "notes_on_the_results": {"notes": ["Every transition is moved up by 1.18 eV, which makes the least direct gap 5.95 eV, as in HSE06. That is also its band gap.", "The transition across r²SCAN's least direct gap, at Γ, is allowed: its Kane energy 2|p|²/m is 2.27 eV, as a mean over polarisations (3.4 across c and 0.00 along c). That is summed over the 2 transitions within about 0.03 eV of the lowest.", "Some polarisation reaches 1 per μm at 5.98 eV, and at 6.25 eV all of them do, a spread of 0.27 eV. By axis, it is first reached at 5.98 eV across c and 6.25 eV along c.", "Up to 13 eV, the mean ε₂, smoothed, has a peak of 5.8 at 9.5 eV.", "The onsets share the error of HSE06's gap. In our tests on crystals other than halides to which it gave 4 to 6 eV, HSE06 missed 14 measured band gaps by 0.4 eV on average, nearly always too narrow, and 28 edges of absorption by as much, either way."]}, "run_times": {"this_property": ["HSE06 single point (20 atoms, 3×3×3 k-mesh): 29 s on 16 vCPUs (AMD EPYC).", "r²SCAN single point with independent-particle optics, 2 runs (20 atoms, 81 k-points): 45 s (1 k-point for the optics, 78 empty bands) and 5.0 min (99 empty bands) on 4 vCPUs.", "Together these used 31 vCPU-minutes."]}}